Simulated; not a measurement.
{"formula": "CaCoB14", "space_group": "Imma", "property": "electric field gradients and quadrupole couplings", "method": {"name": "r²SCAN", "program": "dft", "known_error": "In our tests on 74 crystals, none a known magnet or with a U, 83 quadrupole couplings lay typically 10% from the measured ones, but small ones can be far off, and in four salts with nearly degenerate d orbitals Fe's Mössbauer splittings were mostly 1.6 to 3 times too large."}, "notes": ["The gradients are for atoms at rest. Vzz is the tensor's principal value of largest size. A coupling is the size of eQVzz/h, for the isotope's tabulated quadrupole moment Q (Stone, IAEA, INDC(NDS)-0833, 2021). A site's number counts its element's sites in the structure's order.", "The gradients are those of the magnetic state, whose order, uneven filling of the orbitals or slight distortion can give a site a gradient or an asymmetry that the structure's symmetry forbids. Where it makes a site's atoms differ, the largest is given. An NQR line leaves out the hyperfine field of that order, which would split it.", "The remaining notes are on the crystal's structure and ground state.", "r²SCAN puts the magnetic metals Cr, Fe and Co too low in energy beside many of their compounds, so one that has been made can seem unstable, most of all where that element is among its competing phases.", "r²SCAN can choose the wrong magnetic order, or give one to a crystal that really has none."], "caution": "Some of these results are doubtful; see the notes after them.", "structure": {"cell": {"a": 5.864, "b": 10.468, "c": 8.271}, "sites": [["Ca", "4e", 0, 0.25, 0.6406], ["Co", "4c", 0.25, 0.25, 0.25], ["B", "8h", 0, 0.0888, 0.1675], ["B", "8h", 0, 0.142, 0.3711], ["B", "8h", 0, 0.1659, 0.9665], ["B", "16j", 0.1599, 0.0581, 0.8387], ["B", "16j", 0.249, 0.08, 0.0456]], "relaxed_in": "r²SCAN", "starting_structure": "a calculated one from the Alexandria database"}, "values": {"sites": {"Ca": {"Vzz_1e21_V_per_m2": 3.5, "asymmetry": 0.45, "isotope": "43Ca", "quadrupole_coupling_size_MHz": 3.46, "highest_NQR_line_MHz": 0.725}, "Co": {"Vzz_1e21_V_per_m2": 7.0, "asymmetry": 0.89, "isotope": "59Co", "quadrupole_coupling_size_MHz": 71.0, "highest_NQR_line_MHz": 13.9}, "B1": {"Vzz_1e21_V_per_m2": -0.81, "asymmetry": 0.63, "Vzz_axis": "towards a neighbouring B", "isotope": "11B", "quadrupole_coupling_size_MHz": 0.793, "highest_NQR_line_MHz": 0.422}, "B2": {"Vzz_1e21_V_per_m2": 1.48, "asymmetry": 0.14, "Vzz_axis": "at 72° to its shortest bond (to B)", "isotope": "11B", "quadrupole_coupling_size_MHz": 1.46, "highest_NQR_line_MHz": 0.73}, "B3": {"Vzz_1e21_V_per_m2": -1.15, "asymmetry": 0.0, "Vzz_axis": "along b (towards a neighbouring B)", "isotope": "11B", "quadrupole_coupling_size_MHz": 1.13, "highest_NQR_line_MHz": 0.565}, "B4": {"Vzz_1e21_V_per_m2": -0.7, "asymmetry": 0.29, "Vzz_axis": "towards a neighbouring B", "isotope": "11B", "quadrupole_coupling_size_MHz": 0.688, "highest_NQR_line_MHz": 0.349}, "B5": {"Vzz_1e21_V_per_m2": -0.93, "asymmetry": 0.51, "Vzz_axis": "towards a neighbouring B", "isotope": "11B", "quadrupole_coupling_size_MHz": 0.908, "highest_NQR_line_MHz": 0.474}}}, "ground_state": {"method": "r²SCAN", "program": "dft", "energy_above_hull_meV_per_atom": 76, "magnetic_order": "antiferromagnetic"}, "notes_on_the_results": {"notes": ["By Löwdin's projections, B2's p orbital along the axis of Vzz holds 0.73 electrons, and the two across it 0.95 each on average; B3's p orbital along the axis of Vzz holds 0.91 electrons, and the two across it 0.75 each on average; B5's p orbital along the axis of Vzz holds 0.88 electrons, and the two across it 0.75 each on average. These counts move charge from anions to cations, so they compare only between sites with like neighbours, and to about 0.03 electron. In our tests such counts followed large changes of a gradient, but not always those of about 10%.", "Where the asymmetry is near 1, Vzz's sign and axis say little.", "The remaining notes are on the crystal's structure and ground state.", "Calculated moments can open a gap as narrow as this crystal's in one that is really a metal, as r²SCAN's do in TaSe₂, though a real gap may also be wider."]}, "run_times": {"this_property": ["r²SCAN single point with electric field gradients (64 atoms, 96 k-points, spin-polarised): 2.6 min on 16 vCPUs (Intel Xeon).", "r²SCAN single point (64 atoms, 96 k-points, spin-polarised): 3.6 min on 16 vCPUs (Intel Xeon).", "Together these used 99 vCPU-minutes."]}}